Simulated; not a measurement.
{"formula": "YAlSe3", "space_group": "Pm", "property": "lattice thermal conductivity", "of": {"temperature_K": 300}, "method": {"name": "the phonons' Boltzmann equation with three-phonon, four-phonon and isotope scattering, and wave-like tunnelling between branches, on forces from r²SCAN+rVV10", "program": "The DFT code, phono3py 4.13 and FourPhonon 1.3, with our own scripts for the force constants", "known_error": "In our test of r²SCAN near 300 K on 44 crystals that are bonded in three dimensions, it lay typically 13% above single crystals' measured values and 50% above polycrystals', and one in ten was off by a factor of 2."}, "notes": ["The crystal is taken as perfectly ordered, and any mixing of its elements on one kind of site, as in a solid solution, would usually lower the conductivity, and greatly if their masses differ widely.", "The conductivity is a mean over directions, for the perfect lattice as it is at 0 K, whether or not that survives to this temperature.", "The force constants were fitted to the forces in 142 randomly displaced supercells, with Born charges found by perturbation theory with r²SCAN.", "The strongest bonds set the cubic forces' share, which says little of a loosely held atom.", "The carriers' medians are weighted by the heat that each mode carries, and that of the free path needn't be the product of the other two. These medians follow whichever modes still carry the heat, so more scattering can raise them.", "The carriers' speed along a direction is only its part that way, and the figures that name no direction are of the mean.", "Branches are counted from the lowest at each wavevector.", "The phonons' mesh has 945 wavevectors, and a listed mode's share of the heat is that of all its equivalent wavevectors together. The modes nearest Γ also stand for the longer waves that the mesh misses, so their shares, and those of the lowest frequencies, depend on the mesh. The four-phonon rates are sampled at random, so the lifetime and share of a mode that is scattered mostly that way can be far off.", "Tunnelling between branches is in the conductivity, and is left out of the shares of the heat and of the medians.", "An element's sites are numbered in the order in which the structure lists them.", "Wavevectors q are in the reciprocal axes of the conventional cell.", "The remaining notes are on the crystal's structure and ground state.", "The gap in r²SCAN+rVV10 is typically 20 to 30% too narrow, by our tests."], "structure": {"cell": {"a": 7.256, "b": 3.887, "c": 10.224, "beta": 105.87}, "sites": [["Y", "1a", 0, 0, 0], ["Y", "1a", 0.0009, 0, 0.3758], ["Al", "1b", 0.2121, 0.5, 0.6527], ["Al", "1b", 0.5685, 0.5, 0.0159], ["Se", "1a", 0.3619, 0, 0.5849], ["Se", "1a", 0.6326, 0, 0.1611], ["Se", "1b", 0.127, 0.5, 0.2147], ["Se", "1b", 0.2325, 0.5, 0.8936], ["Se", "1b", 0.7407, 0.5, 0.8547], ["Se", "1b", 0.8812, 0.5, 0.5307]], "relaxed_in": "r²SCAN+rVV10", "starting_structure": "a calculated one from the Alexandria database"}, "values": {"conductivity_W_per_m_K": 1.7, "conductivity_by_axis_W_per_m_K": {"a": 0.79, "b": 3.2, "c": 0.88}, "principal_conductivities_W_per_m_K": [0.72, 1.1, 3.2], "isotopically_pure_conductivity_W_per_m_K": 1.7, "conductivity_in_100_nm_grains_W_per_m_K": 1.4, "conductivity_by_axis_within_one_100_nm_grain_W_per_m_K": {"a": 0.54, "b": 2.8, "c": 0.68}, "frequency_below_which_heat_is_carried_in_100_nm_grains_cm-1": {"50%": 70, "90%": 169}, "percent_of_heat_by_the_lowest_three_branches_in_100_nm_grains": 34, "lattice_thermal_diffusivity_mm2_per_s": 1.2, "isochoric_heat_capacity_MJ_per_m3_K": 1.38, "heat_carriers": {"median_free_path_nm": 8.1, "median_speed_km_per_s": 1.6, "median_lifetime_ps": 5.6, "percent_of_heat_capacity_that_carries_half_the_heat": 3.9}, "heat_carriers_along_the_best_direction": {"median_speed_km_per_s": 1.4, "median_lifetime_ps": 5.1, "percent_of_heat_capacity_that_carries_half_the_heat": 4.4}, "heat_carriers_along_the_worst_direction": {"median_speed_km_per_s": 0.91, "median_lifetime_ps": 10.0, "percent_of_heat_capacity_that_carries_half_the_heat": 0.39}, "frequency_below_which_heat_is_carried_cm-1": {"50%": 63, "90%": 152}, "percent_of_heat_by_frequency_cm-1": {"0 to 25": 22, "25 to 50": 13, "50 to 75": 25, "75 to 100": 16, "100 to 125": 8, "125 to 150": 5, "150 to 175": 2, "175 to 200": 2, "200 to 225": 2, "over 225": 4}, "percent_of_heat_by_branch": {"1": 12, "2": 18, "3": 12, "4": 6, "5": 14, "6": 5, "7 to 30": 34}, "modes_that_carry_the_most_heat": [{"branch": 2, "at": "q = (1/9, 0, 0)", "equivalent_wavevectors": 2, "frequency_cm-1": 10, "speed_km_per_s": 1.9, "lifetime_ps": 220, "percent_of_heat": 3.1}, {"branch": 1, "at": "q = (0, 1/15, 0)", "equivalent_wavevectors": 2, "frequency_cm-1": 10, "speed_km_per_s": 1.8, "lifetime_ps": 120, "percent_of_heat": 1.5}, {"branch": 2, "at": "q = (1/9, 0, −1/7)", "equivalent_wavevectors": 2, "frequency_cm-1": 12, "speed_km_per_s": 1.8, "lifetime_ps": 130, "percent_of_heat": 1.5}, {"branch": 5, "at": "q = (1/9, 2/15, 0)", "equivalent_wavevectors": 4, "frequency_cm-1": 58, "speed_km_per_s": 3.7, "lifetime_ps": 19, "percent_of_heat": 1.3}, {"branch": 1, "at": "q = (1/9, 1/15, −1/7)", "equivalent_wavevectors": 4, "frequency_cm-1": 17, "speed_km_per_s": 1.8, "lifetime_ps": 56, "percent_of_heat": 1.2}, {"branch": 2, "at": "q = (1/9, 1/15, 0)", "equivalent_wavevectors": 4, "frequency_cm-1": 19, "speed_km_per_s": 2.4, "lifetime_ps": 30, "percent_of_heat": 1.2}, {"branch": 1, "at": "q = (1/9, 0, −1/7)", "equivalent_wavevectors": 2, "frequency_cm-1": 10, "speed_km_per_s": 1.6, "lifetime_ps": 120, "percent_of_heat": 1.1}, {"branch": 2, "at": "q = (1/9, 0, 1/7)", "equivalent_wavevectors": 2, "frequency_cm-1": 17, "speed_km_per_s": 2.0, "lifetime_ps": 95, "percent_of_heat": 1.1}], "heat_capacity_weighted_anharmonic_linewidth_percent_of_frequency": 2.8, "that_linewidth_without_four_phonon_scattering_percent": 1.4, "cubic_forces_at_classical_thermal_displacements_percent_of_harmonic": 18, "four_phonon_percent_of_heat_carrying_phonons_scattering": 21, "tunnelling_percent_of_conductivity": 7}, "ground_state": {"method": "r²SCAN+rVV10", "program": "dft", "energy_above_hull_meV_per_atom": 25, "magnetic_order": "none"}, "notes_on_the_results": {"notes": ["The direction of the lowest principal value lies 29° from a.", "The conductivity would be 60% higher without four-phonon scattering, and 3% lower in the relaxation-time approximation. The rise without four-phonon scattering is more than those collisions' share suggests, partly since it rests on modes with little other scattering, which are sampled coarsely.", "Our own correction for the longest sound waves, which phono3py's mesh samples poorly, gives 7% of the conductivity.", "The grains' walls are taken to scatter every phonon. The conductivity in grains includes 0.12 W/(m K) of tunnelling, which was calculated again with the walls' scattering added to the modes' widths. The values by axis within one grain include tunnelling.", "Tunnelling isn't calculated again for the mean values without four-phonon scattering and with one isotope of each element, but is held at 0.11 W/(m K).", "By the fitted force constants, the lowest optical mode at Γ is 34 cm⁻¹, with 73% of its kinetic energy on Se (44% on Se2) and 22% on Y (17% on Y1); and the lowest mode of the waves that double the cell, at q = (1/2, 0, 1/2), is 20 cm⁻¹, with 68% of its kinetic energy on Se (16% on Se1 and 15% on Se2) and 23% on Y (20% on Y2). Under 40 cm⁻¹ the fit can be off by tens of cm⁻¹, and can hide a weak instability. A mode can be low because its atoms are heavy, so these shares needn't show which atom is held most loosely.", "A separate calculation of its harmonic spectrum, by frozen waves, found no imaginary mode at its own wavevectors."]}, "run_times": {"this_property": ["Drawing of randomly displaced supercells: 1 s on 4 vCPUs (AMD EPYC).", "r²SCAN+rVV10 single point, 146 runs: from 7 s (30 atoms, 2×2×2 k-mesh) to 44 s (50 atoms, 24 k-points) on 16 vCPUs (AMD EPYC), summing to 35 min.", "r²SCAN DFPT permittivity and Born charges with their ground state (10 atoms, 60 k-points, further k-points of its own for the field's response): 5 s on one H100 GPU.", "phono3py and FourPhonon, phonon Boltzmann transport with three-phonon scattering and randomly sampled four-phonon processes, after a fit of force constants to given forces (10 atoms, 945 three-phonon q-points): 6.7 min on 16 vCPUs (AMD EPYC).", "Together these used 11 vCPU-hours and 5 s of an H100."]}}